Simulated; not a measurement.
{"formula": "CoTeS", "space_group": "P3m1", "property": "Bader charges", "method": {"name": "r²SCAN+rVV10, with Bader's analysis of the density", "program": "our DFT code", "known_error": "In our tests on over 100 crystals, our DFT code's and VASP's mean charges of an element differed by 0.01 e in the median, and by about 0.3 e at most, in perchlorates, where our DFT code's match a calculation with all the electrons."}, "notes": ["A Bader charge is not an oxidation state: in a salt it's usually smaller, and in an alloy it also counts how the atoms share the space.", "Our own script averages the atoms' charges, and gives any maximum of the density on a bond between two like atoms of a non-metal or metalloid to those atoms.", "Electrons between the atoms, as in an electride, count as an atom's unless the density has a maximum there.", "The values leave out spin–orbit coupling."], "values": {"mean_charges_e": {"Co": 0.46, "Te": 0.1, "S": -0.55}, "mean_basin_volumes_Å3": {"Co": 10.4, "Te": 25.6, "S": 20.1}}, "structure": {"cell": {"a": 3.479, "c": 5.354}, "sites": [["Co", "1a", 0, 0, 0], ["Te", "1b", "1/3", "2/3", 0.2903], ["S", "1c", "2/3", "1/3", 0.8125]], "relaxed_in": "r²SCAN+rVV10", "starting_structure": "a calculated one from the Alexandria database"}, "ground_state": {"method": "r²SCAN+rVV10", "program": "our DFT code", "energy_above_hull_meV_per_atom": 137, "magnetic_order": "none"}, "run_times": {"this_property": ["Our DFT code, r²SCAN+rVV10 single point with Bader charges (3 atoms, 4,500 k-points): 22 s on 4 vCPUs (AMD EPYC)."]}}